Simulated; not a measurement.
{"formula": "YbBi2S4", "space_group": "Pnma", "property": "refractive index and optical absorption", "method": {"name": "r²SCAN by independent particles, moved to HSE06's gap, without excitons, local fields, phonons or spin–orbit coupling", "program": "dft", "known_error": "In our test on PbTe, whose gap spin–orbit coupling nearly closes, this method falsely made it a solar cell of 28% efficiency."}, "notes": ["The onsets share the error of HSE06's gap. In our tests on two compounds of divalent ytterbium, HSE06's gap without spin–orbit coupling was 0.3 and 0.85 eV narrower than the measured one.", "Coordinates of k are in the reciprocal axes of the conventional cell.", "The remaining notes are on the crystal's structure and ground state.", "r²SCAN binds trivalent Yb too weakly, by about 0.6 eV for each Yb atom beyond its usual error, and divalent YbCl₂ by 0.4, in our tests against measurement.", "r²SCAN puts ytterbium's filled 4f states too high, so the real gap may be much wider than r²SCAN's.", "With spin–orbit coupling a gap in r²SCAN is usually too narrow, so it needn't be nearer the real one than the gap without."], "caution": "Some of these results are doubtful; see the notes after them.", "values": {"refractive_index_at_long_wavelengths": 3.7, "electronic_permittivity": 13.7, "refractive_index_at_589_nm": 2.82, "refractive_index_at_589_nm_by_polarisation": {"along a": 2.88, "along b": 2.76, "along c": 2.8}, "birefringence_at_long_wavelengths": 0.359, "birefringence_at_589_nm": 0.117, "abbe_number": null, "onset_of_direct_absorption_at_1_per_μm_eV": 1.2, "onset_above_band_gap_eV": 0.08, "onset_of_direct_absorption_at_10_per_μm_eV": 1.26, "direct_absorption_at_589_nm_per_μm": 18, "efficiency_of_an_ideal_solar_cell_0.5_μm_thick_by_direct_absorption_percent": 30.6}, "structure": {"cell": {"a": 11.772, "b": 3.96, "c": 14.359}, "sites": [["Yb", "4c", 0.2355, 0.25, 0.1477], ["Bi", "4c", 0.3866, 0.25, 0.4057], ["Bi", "4c", 0.437, 0.25, 0.8914], ["S", "4c", 0.1826, 0.25, 0.5166], ["S", "4c", 0.2504, 0.25, 0.7919], ["S", "4c", 0.4411, 0.25, 0.5922], ["S", "4c", 0.4694, 0.25, 0.2068]], "relaxed_in": "r²SCAN", "starting_structure": "a calculated one from the Materials Project"}, "ground_state": {"method": "r²SCAN", "program": "dft", "energy_above_hull_meV_per_atom": 58, "magnetic_order": "none"}, "notes_on_the_results": {"notes": ["Spin–orbit coupling takes much of r²SCAN's gap, so this spectrum, which lacks it, may be far from the real one.", "Every transition is moved up by 1.02 eV, which makes the least direct gap 1.18 eV, as in HSE06. The band gap in HSE06 is 1.12 eV, and without phonons nothing is absorbed between the two.", "The transition across r²SCAN's least direct gap, at a point near k = (0.39, 0, 0), is forbidden or nearly so: its Kane energy 2|p|²/m is under 0.01 eV. The first transition at that point whose mean Kane energy is 1 eV or more lies 1.75 eV higher. But absorption is strong just above that gap, so the transition across the least direct gap doesn't describe the edge.", "The polarisations' onsets lie close together: their spread, from where one reaches 1 per μm to where all do, is 0.01 eV.", "Up to 8 eV, the mean ε₂, smoothed by 0.1 eV, has peaks of 21 at 1.4 eV and 17 at 5.5 eV.", "Light of 589 nm lies above the direct gap, so the index there is the real part of a complex one, which we haven't tested and which can change fast with the wavelength. The mean index rises by 0.6141 from 656 to 486 nm, for an Abbe number of 2.9, which doesn't count, since the crystal absorbs at or near those wavelengths.", "Sunlight (AM1.5G) offers 43.7 mA/cm² above the band gap of 1.12 eV, of which a film 500 nm thick on a mirror, with no reflection at its front, absorbs 40.1 by direct transitions. With only the radiative loss of a perfect absorber with that gap, a film's efficiency would be 30.6%. That is as uncertain as the absorption near the edge.", "The shift exceeds the gap that it corrects, so the strength of the absorption near the edge is uncertain. With Bi, spin–orbit coupling could lower the edge by anything from almost nothing to about 1.2 eV, and no value from this spectrum is corrected for that. If p, d or f levels of Bi form a band edge, spin–orbit coupling mixes them, which can brighten a weak or forbidden transition, though not one that parity forbids. r²SCAN misplaces the f levels of Yb, so the transitions from or to them are unreliable.", "The remaining notes are on the crystal's structure and ground state.", "Spin–orbit coupling takes the ground state's density of states at the Fermi level from 0.00 to 2.72 per eV per atom."]}, "run_times": {"this_property": ["HSE06 single point with band energies (28 atoms, 24 k-points, bands at 9 k-points): 10 min on 32 vCPUs (AMD EPYC).", "r²SCAN single point with independent-particle optics (28 atoms, 60 k-points, 30-point k-mesh for the optics, 299 bands, k·p interpolation between the k-points): 59 s on 16 vCPUs (AMD EPYC).", "r²SCAN single point with independent-particle optics (28 atoms, 60 k-points, 1 k-point for the optics, 55 empty bands): 37 s on 16 vCPUs (AMD EPYC).", "Together these used 5.8 vCPU-hours."]}}